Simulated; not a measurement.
{"formula": "Y3Mg3Pt2Au", "space_group": "P-62m", "property": "plasma frequency and Fermi velocity", "method": {"name": "r²SCAN", "program": "The DFT code and BoltzTraP2 26.3.1", "known_error": "In our tests on 28 metals, its plasma frequencies missed the measured ones by 13% in the median and were mostly too high, most of all in the magnets Fe and FeSn, at 1.7 and 2.6 times the measured."}, "notes": ["BoltzTraP2 interpolated the bands from 612 irreducible k-points. The sums over the Fermi surface are at 300 K, without spin–orbit coupling. The plasma frequency is Drude's, unscreened. All electrons are taken to have one mean free path λ, which isn't calculated. Correlations that make electrons heavier are left out."], "structure": {"cell": {"a": 7.437, "c": 4.061}, "sites": [["Y", "3f", 0.4159, 0, 0], ["Mg", "3g", 0.7505, 0, 0.5], ["Pt", "2d", "1/3", "2/3", 0.5], ["Au", "1a", 0, 0, 0]], "relaxed_in": "r²SCAN", "starting_structure": "a calculated one from the Open Quantum Materials Database"}, "values": {"plasma_frequency_eV": 3.6, "rms_fermi_velocity_1e5_m_per_s": 3.6, "resistivity_times_mean_free_path_1e-16_ohm_m2": 16.0, "lowest_plasma_frequency_eV": 2.74, "highest_plasma_frequency_eV": 4.87, "resistivity_times_mean_free_path_along_best_axis_1e-16_ohm_m2": 8.72, "resistivity_times_mean_free_path_along_worst_axis_1e-16_ohm_m2": 27.6}, "ground_state": {"method": "r²SCAN", "program": "dft", "energy_above_hull_meV_per_atom": 10, "magnetic_order": "none"}, "notes_on_the_results": {"notes": ["The plasma frequency is 2.74 eV in the ab plane and 4.87 along c, with a root mean square of 3.60. On their own k-mesh, these sums have 0.83 states per eV and atom at the Fermi level.", "The resistivity times λ is 27.6 × 10⁻¹⁶ Ω m² in the ab plane and 8.72 along c, with a harmonic mean of 16.0."]}, "run_times": {"this_property": ["r²SCAN single point with band energies, 2 runs (9 atoms, 270 k-points): 25 s (bands at 56 k-points) and 36 s (bands at 108 k-points) on 4 vCPUs (AMD EPYC).", "r²SCAN single point with band energies, 5 runs (9 atoms, 270 k-points): from 19 s (bands at 240 k-points) to 35 s (bands at 612 k-points) on 16 vCPUs (AMD EPYC), summing to 2.2 min.", "BoltzTraP2, band interpolation and Boltzmann transport, 4 runs (9 atoms, 7 bands): from 7 s (56 irreducible k-points) to 12 s (612 irreducible k-points) on 4 vCPUs (AMD EPYC), summing to 33 s.", "Together these used 41 vCPU-minutes."]}}